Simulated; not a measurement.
{"formula": "Sb2Se3", "space_group": "C2/m", "property": "point defect", "of": {"defect": "Br on Se's site", "site": ["Se", "4i", 0.4689, 0, 0.7088]}, "method": {"name": "HSE06 supercell at one k-point, with the atoms held where r²SCAN+rVV10 left them after a search in PBEsol, and corrected for its size", "program": "VASP 6.6.1, with our DFT code for the band gap and the permittivities, and pydefect 0.10.1 for the correction", "known_error": "Twenty donors' levels were 0.13 eV from measured ones on average, but the eight deeper than 0.1 eV were 0.3 off and the worst 1.2."}, "notes": ["Charges from +1 to −1 were calculated, in a supercell of 50 atoms whose images lie 9.9 Å apart. There, at one mean-value k-point, away from Γ, VASP relaxed 13 defect structures with PBEsol, and then, with r²SCAN+rVV10, the best at each charge that the defect held. A relaxation stops, often at its first step in the second functional, once it is predicted to gain under 4 meV more in the first or 8 meV in the second, and that gain is counted. One that runs out of steps may have up to 50 meV left. The size correction (after Kumagai and Oba) uses a static permittivity of 19 to 121 by axis. Of three sites it is on the one that is lowest at a charge of +1, by 0.03 and 0.30 eV in PBEsol. Its other charges were started only there, and on another site its levels may differ.", "Only the nearest neighbours are listed, so longer bonds may be left out.", "A shallow level's depth isn't the hybrid's own, since the model takes its mass and permittivity from the study in r²SCAN.", "The remaining notes are on the crystal's structure and ground state.", "Without spin–orbit coupling, a narrow gap in r²SCAN+rVV10 of a compound of Sb, Te, Hg or Tl can be too wide as well as too narrow."], "caution": "Some of these results are doubtful; see the notes after them.", "values": {"host_band_gap_eV": 0.83, "stable_charges": [1, 0], "transition_levels": [{"charges": "+1/0", "above_valence_band_eV": 0.83, "below_conduction_band_eV": 0.0, "kind": "shallow donor"}]}, "structure": {"cell": {"a": 14.096, "b": 4, "c": 9.913, "beta": 96.68}, "sites": [["Sb", "4i", 0.1142, 0, 0.4524], ["Sb", "4i", 0.3044, 0, 0.8632], ["Se", "4i", 0.1245, 0, 0.9616], ["Se", "4i", 0.2761, 0, 0.3452], ["Se", "4i", 0.4689, 0, 0.7088]], "relaxed_in": "r²SCAN+rVV10", "starting_structure": "a guess, made by putting other elements into another crystal's structure, and relaxing or resizing it with learned potentials"}, "ground_state": {"method": "r²SCAN+rVV10", "program": "our DFT code", "energy_above_hull_meV_per_atom": 16, "magnetic_order": "none"}, "notes_on_the_results": {"notes": ["VASP then ran HSE06 on three of the defect's structures and on the perfect cell, with the atoms held. Those are the states that were stable in r²SCAN or might become so, and the hybrid hasn't tested any other charge. The valence-band top is the perfect cell's highest level, moved by r²SCAN's step from its k-point to the true top, and the gap of 0.8 eV is HSE06's by our DFT code. These values leave out spin–orbit coupling, which narrows the ground state's gap by 0.07 eV.", "As the Fermi level rises through the gap, the defect's charge goes from +1 to 0. (+1/0) is shallow: no deeper state of its electron was found, and a hydrogen-like model with a calculated band mass of 0.19 free-electron masses binds it by under 0.01 eV. No negative state was found to be stable in the gap (though the crossing (+1/−1) lies only 0.27 eV inside the conduction band).", "Counting from the valence-band top, the study from r²SCAN+rVV10's energies, in the same gap, has (+1/0) shallow, under 0.01 eV from the conduction-band bottom by a hydrogen-like model.", "At a charge of +1, it has 3 Sb at 3.01 to 3.11 Å and 1 Se at 3.64 Å, where Se had 3 Sb at 2.74 to 2.92 Å and 1 Se at 3.69 Å.", "In HSE06 some of the charge is in a band at a charge of 0, so that state is left out.", "At a charge of −1 the extra electrons spread widely from each of the search's usual starting structures that settled in PBEsol, whose conduction band lies too low. So four distorted starting structures were relaxed again at a k-point where that band lies 0.24 eV higher. The lowest structure that kept those electrons localised was relaxed in r²SCAN+rVV10 at the usual k-point, and kept them there too.", "These further numbers aren't settled. A state at a charge of 0 isn't counted, since some of the charge is in a band. If it is counted, then by HSE06's own states, at +1, 0 and −1, (+1/0) lies 0.37 eV inside the conduction band. The energy of so spread an electron depends on the cell. At its one k-point, the perfect crystal's lowest empty level lies 0.50 eV above the conduction-band bottom, and the electron gains up to 0.09 eV by exchange with itself.", "The remaining notes are on the crystal's structure and ground state.", "The crystal lies 16 meV per atom above another structure of this formula, a measured one (COD 1537807) in space group Pnma, whose strongest bonds, judged by their lengths, form chains."]}, "run_times": {"this_property": ["Our DFT code, r²SCAN single point, 2 runs (10 atoms): 9 s (40 k-points) and 14 s (144 k-points) on 4 vCPUs (AMD EPYC).", "Our DFT code, r²SCAN single point with band energies (10 atoms, 96 k-points, bands at 141 k-points): 16 s on 16 vCPUs (AMD EPYC).", "Our DFT code, r²SCAN single point with band energies, 4 runs (10 atoms): from 12 s (96 k-points, bands at 10 k-points) to 18 s (96 k-points, bands at 39 k-points) on 4 vCPUs (AMD EPYC), summing to 61 s.", "Our DFT code, HSE06 single point with band energies (10 atoms, 60 k-points, bands at 7 k-points): 3.3 min on 16 vCPUs (AMD EPYC).", "Our DFT code, r²SCAN DFPT Γ-point phonons, permittivity and Born charges with their ground state (10 atoms, 144 k-points, further k-points of its own for the field's response): 2.8 min on 16 vCPUs (AMD EPYC).", "pydefect, finite-size charge corrections, 15 runs: 2 to 4 s each on 4 vCPUs, summing to 38 s.", "Its runs, timed or not, include those on the perfect crystal, and the semilocal search for the defect's structures."]}}